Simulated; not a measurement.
{"series": "The residual resistivity of amorphous Ni–Al–O with about 10 at.% O", "what_changes": "the share of Al, in place of Ni", "about": "These values are gathered from the members' own records, and the series may have further members that aren't given here. A pair of members is compared in the methods that have both. The methods disagree on it if two put it in opposite orders, each by more than any stated margin, and it's otherwise too close to tell if one is within that margin. Signs are counted likewise. A percentage is null where the mean size is within the margin. Agreement between methods doesn't show that they're right.", "quantities": [{"quantity": "the residual resistivity, in µΩ·cm", "methods_and_checks": ["The Kubo–Greenwood formula on plane-wave DFT in VASP, with our own extrapolation from an added scattering rate η to none, in three glasses of about 140 atoms that a learned potential quenched, with their atoms at rest after relaxations by a learned potential and then PBEsol. The cells' scatter leaves a value unsure by several per cent or more, in all the methods alike, so close members' order is unsure. We haven't tested the size of the glass's cell, or the speed of its quench. This method missed its lab check on glasses. r²SCAN (or PBEsol, for one with moments) was off by a factor of 1.5 on average, where our limit for passing is 1.35, against the measured resistivities of 14 amorphous alloys of transition metals with Si, Al or N. It was too low for 12 of them, and sevenfold too low for the richest in Si. It also put two of Ti with Si in the wrong order, among three pairs that differ only in composition. All were of two elements, only one had N, and none had Cu, Ru, Rh, Ir, B, C, O or two transition metals."], "members": [{"member": "17.9 at.% Al", "note": "Its moments began parallel, and its electrons' spins never flip. Unaligned moments or spin–orbit coupling could raise the value. r²SCAN tends to overestimate metals' moments. Its elements have begun to part, on the scale of the whole cell, so the value may depend on the cell's size.", "PBEsol": 105.0, "r²SCAN": 95.4, "LDA": 110.0}, {"member": "35.7 at.% Al", "note": "Its elements have begun to part, on the scale of the whole cell, so the value may depend on the cell's size.", "r²SCAN": 127.0, "PBEsol": 121.0, "LDA": 119.0}, {"member": "54.3 at.% Al", "note": "Its elements have begun to part, on the scale of the whole cell, so the value may depend on the cell's size.", "r²SCAN": 172.0, "PBEsol": 160.0, "LDA": 156.0}], "agreement": {"margin": 10.0, "all methods": {"on_each_member's_sign": {"agree": 3, "disagree": 0}, "on_each_pair's_order": {"agree": 2, "disagree": 0, "too_close_to_tell": 1}}, "r²SCAN against PBEsol": {"on_each_member's_sign": {"agree": 3, "disagree": 0}, "on_each_pair's_order": {"agree": 3, "disagree": 0}, "mean_difference": 2.8, "mean_absolute_difference_as_percent_of_the_mean_size": 7.2, "mean_absolute_difference_in_changes_between_members_as_percent_of_their_mean_size": 39.3}, "LDA against PBEsol": {"on_each_member's_sign": {"agree": 3, "disagree": 0}, "on_each_pair's_order": {"agree": 2, "disagree": 0, "too_close_to_tell": 1}, "mean_difference": -0.333, "mean_absolute_difference_as_percent_of_the_mean_size": 2.8, "mean_absolute_difference_in_changes_between_members_as_percent_of_their_mean_size": 16.4}}}]}